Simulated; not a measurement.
{"formula": "Sr2InAlS5", "space_group": "Cmc2_1", "property": "spin–orbit splittings at the band edges", "method": {"name": "r²SCAN with spin–orbit coupling", "program": "dft", "known_error": "In our tests on 11 semiconductors with no atom heavier than tellurium, r²SCAN's split-off energies were typically 5% under the measured ones (in Carrier and Wei, arXiv:cond-mat/0403409), while its gaps are usually too narrow, and its spin splittings have had only one test against measurement (Sakano et al., arXiv:1205.3005)."}, "notes": ["The bands, and so the gap, were made self-consistent with spin–orbit coupling, with no atom moved.", "The remaining notes are on the crystal's structure and ground state.", "The gap in r²SCAN is typically 20 to 30% too narrow, by our tests."], "caution": "Some of these results are doubtful; see the notes after them.", "values": {"r²SCAN_gap_without_the_coupling_eV": 2.48, "r²SCAN_gap_with_the_coupling_eV": 2.47, "valence_top_at": "Γ", "conduction_bottom_at": "Γ", "valence_spin_splitting_meV": 0, "valence_spin_splitting_coefficient_α_eV_Å": 0.18, "conduction_spin_splitting_meV": 0, "conduction_spin_splitting_coefficient_α_eV_Å": "under 0.05"}, "structure": {"cell": {"a": 3.877, "b": 17.774, "c": 12.196}, "sites": [["Sr", "4a", 0, 0.1128, 0], ["Sr", "4a", 0, 0.1242, 0.3657], ["In", "4a", 0, 0.2164, 0.6502], ["Al", "4a", 0, 0.4386, 0.2406], ["S", "4a", 0, 0.0476, 0.6396], ["S", "4a", 0, 0.2865, 0.0078], ["S", "4a", 0, 0.3161, 0.2968], ["S", "4a", 0, 0.3557, 0.6791], ["S", "4a", 0, 0.4984, 0.3992]], "relaxed_in": "r²SCAN", "starting_structure": "a calculated one from the Alexandria database"}, "ground_state": {"method": "r²SCAN", "program": "dft", "energy_above_hull_meV_per_atom": 23, "magnetic_order": "none"}, "notes_on_the_results": {"notes": ["Without the coupling, the valence edge at Γ has three levels within 115 meV. With it, the second pair of levels there lies 69 meV lower than the first, and the third 149 meV lower. The closest fit to one threefold level has a split-off energy of 83 meV. That doesn't count as a value, since without the coupling another level lies only 45 meV beyond them, and may be among those pairs.", "Without the coupling, the conduction edge isn't a threefold level that lies clear of the other bands, so it gets no split-off energy.", "Spins at the valence edge: the band's two branches lie within 1 meV of each other. Near Γ they part by 2αk, with a linear coefficient α of 0.18 eV Å along [1 0 0] and next to nothing across it. The spins keep mostly to one axis, along [0 1 0]. Their component along it makes up 100% of their squared length, with each direction of k weighted by its splitting squared. Rashba's pattern makes up 55% of the spins' squared length, with the same weights.", "Spins at the conduction edge: the band's two branches lie within 1 meV of each other. Near Γ they have no splitting that is linear in k, or one with a coefficient under 0.05 eV Å. The fit gives about 0.017, which is too small to be resolved here."]}, "run_times": {"this_property": ["r²SCAN+SOC single point with band energies (18 atoms, 24 k-points, with a search for the band edges over many further k-points): 1.8 min on 16 vCPUs (AMD EPYC)."]}}